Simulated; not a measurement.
{"formula": "C26H18Br2N2Ni", "space_group": "P-1", "property": "relaxed structure and formation energy", "method": {"name": "r²SCAN+rVV10", "program": "dft", "known_error": "On molecular and organic crystals with hydrogen in our tests, none with a Hubbard U, it put 14 formation energies 0.1 eV per atom below their measured enthalpies, and made volumes 5% too small, on average. Its competing phases and elements may have used any of our builds. Put on one zero, their energies agreed within 0.13 meV per atom in nine of ten, but about one magnetic run in fifty ended in another state."}, "notes": ["The hull is built from a list of measured and predicted phases of these elements, in the same method. Most of those were relaxed by a learned potential and then loosely by DFT, which in a few left the potential's cell as it was.", "In our tests the cohesive energies of 22 transition metals missed by 0.4 eV per atom on average, and a compound carries its elements' errors in proportion.", "The formation energy leaves out zero-point energy, which matters with so much hydrogen.", "The cohesive energy is relative to free atoms, and not to free molecules.", "An organic compound can lie far above the hull and still keep, since its bonds change only over high barriers.", "The groups are judged by their atoms' distances, and leave out bonds to metals.", "A label such as H1 counts that element's sites, in the structure's order.", "Our list of phases has no other structure of this formula, so none was compared.", "In a crystal of molecules, the gap in r²SCAN+rVV10 was typically 35 to 45% narrower than by G₀W₀ in our tests."], "structure": {"cell": {"a": 8.416, "b": 8.728, "c": 9.369, "alpha": 66.41, "beta": 71.68, "gamma": 59.61}, "sites": [["N", "2i", 0.1699, 0.143, 0.6768], ["H", "2i", 0.0572, 0.8865, 0.6438], ["H", "2i", 0.0991, 0.7105, 0.9222], ["H", "2i", 0.1588, 0.7194, 0.4472], ["H", "2i", 0.2472, 0.3663, 1.0034], ["H", "2i", 0.266, 0.0034, 0.4499], ["H", "2i", 0.3472, 0.1998, 0.8109], ["H", "2i", 0.4326, 0.5173, 0.3194], ["H", "2i", 0.425, 0.1073, 0.1834], ["H", "2i", 0.4909, 0.6364, 0.8798], ["Ni", "1a", 0, 0, 0], ["C", "2i", 0.1017, 0.0878, 0.8027], ["C", "2i", 0.123, 0.7357, 0.6792], ["C", "2i", 0.146, 0.6371, 0.8358], ["C", "2i", 0.1786, 0.6422, 0.5692], ["C", "2i", 0.2281, 0.4442, 0.8817], ["C", "2i", 0.2558, 0.4478, 0.6153], ["C", "2i", 0.2597, 0.2042, 0.5313], ["C", "2i", 0.2827, 0.3502, 0.7726], ["C", "2i", 0.3042, 0.3514, 0.4989], ["C", "2i", 0.3017, 0.117, 0.419], ["C", "2i", 0.3937, 0.4064, 0.3478], ["C", "2i", 0.3907, 0.1752, 0.2709], ["C", "2i", 0.4368, 0.32, 0.2356], ["Br", "2i", 0.2657, 0.9093, 0.0955]], "relaxed_in": "r²SCAN+rVV10", "before_relaxation": {"source": "a measured one from the Crystallography Open Database", "space_group": "P-1", "cell": {"a": 8.588, "b": 8.74, "c": 9.09, "alpha": 67.7, "beta": 73.47, "gamma": 64.02}, "sites": [["N", "2i", 0.1782, 0.1316, 0.6714], ["H", "2i", 0.06, 0.8449, 0.6401], ["H", "2i", 0.0966, 0.6969, 0.908], ["H", "2i", 0.1628, 0.6855, 0.4536], ["H", "2i", 0.2405, 0.3883, 0.9917], ["H", "2i", 0.2847, 0.005, 0.434], ["H", "2i", 0.3439, 0.2265, 0.8071], ["H", "2i", 0.4395, 0.4927, 0.3206], ["H", "2i", 0.4421, 0.1007, 0.1848], ["H", "2i", 0.4768, 0.6585, 0.8685], ["Ni", "1a", 0, 0, 0], ["C", "2i", 0.1088, 0.081, 0.7961], ["C", "2i", 0.1172, 0.719, 0.6738], ["C", "2i", 0.1394, 0.6314, 0.8326], ["C", "2i", 0.1767, 0.6244, 0.5634], ["C", "2i", 0.2242, 0.4481, 0.8823], ["C", "2i", 0.2587, 0.4385, 0.6127], ["C", "2i", 0.272, 0.1926, 0.5234], ["C", "2i", 0.284, 0.352, 0.7734], ["C", "2i", 0.3139, 0.3397, 0.4944], ["C", "2i", 0.3174, 0.1033, 0.4106], ["C", "2i", 0.4087, 0.3929, 0.3449], ["C", "2i", 0.4102, 0.16, 0.2636], ["C", "2i", 0.457, 0.3041, 0.2317], ["Br", "2i", 0.2504, 0.912, 0.1047]]}}, "values": {"formation_energy_eV_per_atom": 0.035, "energy_above_hull_meV_per_atom": 247, "cohesive_energy_eV_per_atom": 5.27, "band_gap_eV": 2.11, "gap_is_direct": true, "least_direct_gap_eV": 2.11, "density_g_per_cm3": 1.78, "volume_Å3_per_atom": 10.99, "magnetic_order": "none", "covalent_groups_of_non_metals_per_formula_unit": {"C13H9N": 2}, "dimensions_of_bonding": 0, "is_polar": false, "nearest_neighbours_Å": {"H–C": 1.08, "N–C": 1.16, "C–C": 1.38, "Ni–C": 1.81, "Ni–Br": 2.31}, "neighbours": {"N": "2 C at 1.16 and 1.38 Å (177° apart)", "H1, H2, H3, H4, H5, H6, H7, H8 and H9": "1 C at 1.08 to 1.09 Å", "Ni": "2 C at 1.81 Å (180° apart) and 2 Br at 2.31 Å [NiC₂Br₂ square]", "C1": "1 N at 1.16 Å and 1 Ni at 1.81 Å (N–C–Ni 179°)", "C2, C3, C4, C5, C8, C10, C11, C12 and C13": "1 H at 1.08 to 1.09 Å and 2 C at 1.38 to 1.40 Å (C–C–C 119 to 122°)", "C6 and C9": "3 C at 1.40 to 1.47 Å", "C7": "1 N at 1.38 Å and 2 C at 1.39 and 1.41 Å", "Br": "1 Ni at 2.31 Å"}, "lowest_mixture_of_other_formulas": [{"formula": "C", "share_of_atoms": 0.48}, {"formula": "CH4", "space_group": "I-43m", "share_of_atoms": 0.255, "formation_energy_eV_per_atom": -0.258, "structure_is_from": "the Materials Project"}, {"formula": "NH4Br", "space_group": "P-43m", "share_of_atoms": 0.245, "formation_energy_eV_per_atom": -0.6, "structure_is_from": "the Materials Project"}, {"formula": "Ni", "share_of_atoms": 0.02}], "energy_above_that_mixture_meV_per_atom": 247}, "measured": ["Measured at 123 K: a = 8.588 Å, b = 8.740 Å, c = 9.090 Å, α = 67.70°, β = 73.47° and γ = 64.02° (Organometallics, 2004; COD 4063037). The relaxed volume is 4.1% smaller. In the measured cell, the relaxed fractional coordinates put every atom but H within 0.20 Å of its measured place, and every H within 0.37 Å. A measured place of H is often rough, above all where it was found with X-rays, which hardly see H and put it too near the atom that it is bonded to."], "notes_on_the_results": {"notes": ["DFT reaches this structure both by itself and after a learned potential has taken the relaxation's first steps. No distortion of lower symmetry was looked for, except any that an order of spins or orbitals brings, so the crystal may be unstable against one.", "The strongest bonds, judged by their lengths, form separate NiC₂₆N₂H₁₈Br₂ groups, and the shortest contact between those is H–H at 2.30 Å. Between atoms other than H it is C–C at 3.36 Å.", "The formation energy is relative to N₂ molecules, H₂ molecules, ferromagnetic fcc Ni, graphite and solid Br₂.", "No moments survive from a start with parallel spins.", "The band gap is direct, at the zone-boundary point k = (0, 0, 0.5). The valence bands are as high at the zone-boundary point k = (0, 0.5, 0.5), to within 0.01 eV. Here k is in the reciprocal axes of the conventional cell."]}, "run_times": {"relaxation_and_ground_state": ["The learned potential PET-OMat, first guess at the structure, which DFT may not use (49 atoms): 27 s on 4 vCPUs (AMD EPYC).", "r²SCAN+rVV10 single point, 2 runs (49 atoms, 3×3×3 k-mesh, spin-polarised): 16 to 21 s each on 16 vCPUs (AMD EPYC).", "r²SCAN+rVV10 relaxation, 5 runs (49 atoms): from 10 s (3×3×3 k-mesh, 2 steps) to 59 s (3×3×3 k-mesh, 15 steps) on 16 vCPUs (AMD EPYC), summing to 2.1 min.", "r²SCAN+rVV10 single point with band energies, 2 runs (49 atoms, 3×3×3 k-mesh): 13 s (bands at 22 k-points) and 25 s (bands at 97 k-points) on 16 vCPUs (AMD EPYC).", "Together these used 55 vCPU-minutes."]}}